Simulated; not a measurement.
{"formula": "LiLa2TcO6", "space_group": "P2_1/c", "property": "relaxed structure and formation energy", "method": {"name": "r²SCAN", "program": "dft", "known_error": "On oxides and halides in our tests, it missed measured formation enthalpies by 0.07 eV per atom and volumes by 1% on average. Its competing phases and elements may have used any of our builds. Put on one zero, their energies agreed within 0.13 meV per atom in nine of ten, but about one magnetic run in fifty ended in another state."}, "notes": ["A learned potential took the relaxation's first steps, and DFT finished it. No distortion of lower symmetry was looked for, except any that an order of spins or orbitals brings, so the crystal may be unstable against one.", "The hull is built from a list of measured and predicted phases of these elements, in the same method. Most of those were relaxed by a learned potential and then loosely by DFT, which in a few left the potential's cell as it was.", "In our tests the cohesive energies of 22 transition metals missed by 0.4 eV per atom on average, and a compound carries its elements' errors in proportion.", "The density takes Tc's mass number as 98.", "A label such as O1 counts that element's sites, in the structure's order.", "The formation energy is relative to bcc Li, double hcp La, hcp Tc and O₂ molecules.", "Our list of phases has no other structure of this formula, so none was compared.", "Technetium has no stable isotope, so this crystal is radioactive.", "r²SCAN can choose the wrong magnetic order, or give one to a crystal that really has none."], "caution": "Some of these results are doubtful; see the notes after them.", "structure": {"cell": {"a": 5.582, "b": 5.697, "c": 9.522, "beta": 125.11}, "sites": [["Li", "2a", 0, 0, 0], ["La", "4e", 0.2347, 0.0492, 0.7469], ["Tc", "2d", 0.5, 0, 0.5], ["O", "4e", 0.1668, 0.1992, 0.4541], ["O", "4e", 0.2648, 0.7217, 0.4566], ["O", "4e", 0.3406, 0.0201, 0.2586]], "relaxed_in": "r²SCAN", "before_relaxation": {"source": "a calculated one from the Alexandria database", "space_group": "P2_1/c", "cell": {"a": 5.576, "b": 5.803, "c": 9.638, "beta": 124.99}, "sites": [["Li", "2a", 0, 0, 0], ["La", "4e", 0.2363, 0.059, 0.7481], ["Tc", "2d", 0.5, 0, 0.5], ["O", "4e", 0.1638, 0.1894, 0.454], ["O", "4e", 0.2651, 0.7156, 0.4503], ["O", "4e", 0.3481, 0.0282, 0.2576]]}}, "values": {"formation_energy_eV_per_atom": -2.845, "energy_above_hull_meV_per_atom": 0, "cohesive_energy_eV_per_atom": 6.12, "band_gap_eV": 0.17, "gap_is_direct": false, "least_direct_gap_eV": 0.25, "density_g_per_cm3": 6.42, "volume_Å3_per_atom": 12.39, "magnetic_order": "ferromagnetic", "kind_of_order_is_decided_in_this_method": true, "net_moment_μB_per_formula_unit": 2.0, "dimensions_of_bonding": 3, "is_polar": false, "nearest_neighbours_Å": {"Tc–O": 1.93, "Li–O": 2.08, "La–O": 2.4}, "neighbours": {"Li": "6 O (2 at 2.08, 2 at 2.11 and 2 at 2.16 Å) [LiO₆ octahedron]", "La": "8 O at 2.40 to 2.77 Å [2 more O at 3.21 to 3.29 Å]", "Tc": "6 O (2 at 1.93, 2 at 1.95 and 2 at 2.00 Å) [TcO₆ octahedron]", "O1": "1 Tc at 2.00 Å, 1 Li at 2.11 Å and 3 La (1 at 2.40, 1 at 2.64 and 1 at 2.73 Å)", "O2": "1 Tc at 1.95 Å, 1 Li at 2.16 Å and 3 La (1 at 2.45, 1 at 2.65 and 1 at 2.77 Å)", "O3": "1 Tc at 1.93 Å, 1 Li at 2.08 Å and 2 La at 2.43 and 2.51 Å"}, "shortest_distances_of_other_pairs_Å": {"Li–La": 3.21, "La–Tc": 3.24, "La–La": 3.89, "Li–Tc": 3.9}, "lowest_mixture_of_other_formulas": [{"formula": "La4Tc2O11", "space_group": "P4_2/n", "share_of_atoms": 0.567, "formation_energy_eV_per_atom": -2.955, "structure_is_by_analogy": true}, {"formula": "Li3TcO4", "space_group": "Pmmn", "share_of_atoms": 0.267, "formation_energy_eV_per_atom": -2.018, "structure_is_from": "OQMD"}, {"formula": "La2O3", "space_group": "P-3m1", "share_of_atoms": 0.167, "formation_energy_eV_per_atom": -3.683, "structure_is_from": "the Materials Project"}], "energy_above_that_mixture_meV_per_atom": -18}, "notes_on_the_results": {"notes": ["Through its 6 O, Li shares faces with 2 La, edges with 4 La, and corners with 2 La and 6 Tc. Through its 8 O, La shares faces with 1 Li and 1 Tc, edges with 2 Li, 4 La and 2 Tc, and corners with 1 Li, 6 La and 1 Tc. Through its 6 O, Tc shares faces with 2 La, edges with 4 La, and corners with 6 Li and 2 La.", "The band gap is indirect, from a point near k = (0.47, 0.42, −0.86) to the zone-boundary point k = (0.5, 0, 0). Both edges of the gap belong to the majority spin. The least direct gap within one spin lies at a point near k = (0.5, 0.47, 0). Here k is in the reciprocal axes of the conventional cell.", "Without a U, the gap in r²SCAN of a compound with moments on an open d shell can be several times too narrow."]}, "run_times": {"relaxation_and_ground_state": ["The learned potential PET-MAD, first guess at the structure, which DFT may not use (20 atoms): 15 s on 4 vCPUs (Intel Xeon).", "r²SCAN single point, 2 runs (20 atoms): 24 s (72 k-points, light settings) and 25 s (36 k-points, spin-polarised) on 4 vCPUs (Intel Xeon).", "r²SCAN single point, 19 runs (spin-polarised): from 5 s (20 atoms, 72 k-points, light settings) to 1.8 min (80 atoms, 48 k-points) on 16 vCPUs, summing to 10 min.", "r²SCAN relaxation, 3 runs (spin-polarised): from 52 s (40 atoms, 36 k-points, 7 steps) to 5.0 min (80 atoms, 48 k-points, 5 steps) on 16 vCPUs (Intel Xeon), summing to 6.9 min.", "r²SCAN single point with band energies, 3 runs (20 atoms, 192 k-points, spin-polarised): from 26 s (bands at 61 k-points) to 77 s (bands at 165 k-points) on 16 vCPUs (Intel Xeon), summing to 2.6 min.", "Together these used 5.4 vCPU-hours."]}}